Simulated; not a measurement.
{"series": "Selective deposition: a molecule's loss from a layer of BuSH [butanethiol] on each surface, by H₂O [water]", "what_changes": "the surface", "about": "These values are gathered from the members' own records, and the series may have further members that aren't given here. A pair of members is compared in the methods that have both. The methods disagree on it if two put it in opposite orders, each by more than any stated margin, and it's otherwise too close to tell if one is within that margin. Signs are counted likewise. A percentage is null where the mean size is within the margin. Agreement between methods doesn't show that they're right.", "quantities": [{"quantity": "the energy of the fastest reaction's top, from the reactants, in eV", "methods_and_checks": ["Each member is the first loss from one small, full layer, of a molecule from its better-held half (or of the nearest pairs, for a disulfide). A molecule's going back as it came is left out of the losses by heat. Which sorts were searched depends on what lies near those molecules, such as a proton of the face's, so a difference between members may be their packings' doing. A lower path, or another reaction altogether, may exist. Plane-wave PAW DFT on slabs in the DFT code. Learned potentials proposed the structures, r²SCAN+rVV10 converged them, and any other method is a single point on those. Energies have no zero-point terms. The fastest of the searched reactions is taken for each member, by transition-state theory at 250 °C and 10 Pa, so its sort can change along the series. No rate can exceed the gas's collisions with a site. A star marks what is bound to the surface, and an amorphous face is one small patch, whose sites may not be typical. A product can fall back until its by-product leaves, or until a further step uses it up, which is assumed to take a second. An H atom that splits off an arriving molecule on a metal is assumed not to return. This method's transition states missed our check against measurements: r²SCAN+rVV10 put 18 of 19, mostly of small molecules on silicon and metals, lower against the gas than experiments do, and was off by 0.38 eV on average (76% of their mean size, or 3.7 decades in a rate at 250 °C), and rev-vdW-DF2 by 0.30 eV (59%). A second check judged r²SCAN+rVV10's mean errors by pass marks that we fixed beforehand. Its measurements are mostly of small molecules, and its desorptions mostly of weakly bound ones, near 200 K. The 55 free-energy barriers to desorption from metals were 22% off, mostly too high, which passes, but is no better than guessing one value for all (rev-vdW-DF2 was 30% off, mostly too low, and misses). Without Au and Ag r²SCAN+rVV10's error is 32%, which would miss. The 31 on bare oxides and graphite were 18% off, which passes (rev-vdW-DF2 was 29% off, and misses). The 20 prefactors of desorption were 1.5 decades off, mostly too high, which only just passes, but is no better than guessing one value for all. The 16 free-energy barriers to a first reaction on metals were 26% off, mostly too low, which misses (rev-vdW-DF2 was 26% off, mostly too low, and misses). The 14 free-energy barriers to a layer's decomposition on metals were 51% off, mostly too high, which misses, and is no better than guessing one value for all (rev-vdW-DF2 was 50% off, and misses). The worst was four times too high, in a perfect layer that left its fragments no free site, and 3 more layers gave no value. The 10 chances that a precursor reacts at a collision were 4.2 decades off, too high in 8, which misses, and is no better than guessing one value for all (rev-vdW-DF2 was 4.0 decades off, too high in 8, and misses). About half of those references are our estimates from the dose that saturates a face, whereas the calculation is for its best site. The 12 chances that H₂ or CH₄ reacts at a collision with a metal were 1.6 decades off, too high in 12, which passes (rev-vdW-DF2 was 1.0 decades off, too high in 10, and passes). The 43 full layers' densities were 27% off, which misses. On metals the outcome was right for 42 of 43 molecules that react on heating, and 18 of 27 that leave whole, which misses. Another 5 of its slowest cases hadn't ended. No rate was checked for a precursor of Mo, Ru or Hf, on a native oxide, or for any precursor on a layer. These are calculated steps on ideal slabs, and no forecast of whether or where a film grows, even where the methods agree. A rule that we built on such steps called 22 of 50 published cases of selective deposition rightly (44%), where always saying “no selectivity” gets 25."], "members": [{"member": "Cu₂O(100) with 5.6 bridging OH per nm² (a model of copper's native oxide)", "note": "C₄H₉S* + H₂O → BuSH + OH*.", "r²SCAN+rVV10": 1.75, "HSE06-D3(BJ)": 2.16, "ωB97M-V": 2.32}, {"member": "a disordered RuO₂ layer on Ru(0001), with 3.8 OH per nm² (a model of ruthenium's native oxide)", "note": "C₄H₉S* + H₂O → BuSH + OH*. A stretch of its way has no located saddle, and a higher one may lie there. In r²SCAN+rVV10 its products lie 0.61 eV above that top, which can matter more to its rate. The layer is crowded, in that its weakest molecule gains 0.7 eV less than a lone one in r²SCAN+rVV10. Any one molecule's loss can relieve that, so a fast loss may only thin the layer. ", "rev-vdW-DF2": 1.18, "optB88-vdW": 1.08}, {"member": "amorphous HfO₂ with 6.7 OH per nm²", "note": "C₄H₉S* + H₂O → BuSH + OH*. A stretch of its way has no located saddle, and a higher one may lie there. The layer is crowded, in that its weakest molecule gains 0.3 eV less than a lone one in r²SCAN+rVV10. Any one molecule's loss can relieve that, so a fast loss may only thin the layer. ", "r²SCAN+rVV10": 0.12, "rev-vdW-DF2": 0.21, "optB88-vdW": 0.2, "HSE06-D3(BJ)": 0.31, "ωB97M-V": 0.27}, {"member": "amorphous Ta₂O₅ with 4.7 OH per nm²", "note": "C₄H₉S* + H₂O → BuSH + OH*. In r²SCAN+rVV10 its products lie 0.38 eV above that top, which can matter more to its rate. ", "r²SCAN+rVV10": -0.3, "rev-vdW-DF2": -0.2, "optB88-vdW": -0.25, "HSE06-D3(BJ)": -0.09, "ωB97M-V": -0.17}, {"member": "amorphous TiO₂ with 4.1 OH per nm²", "note": "C₄H₉S* + H₂O → BuSH + OH*. In r²SCAN+rVV10 its products lie 0.37 eV above that top, which can matter more to its rate. The layer is crowded, in that its weakest molecule gains 0.3 eV less than a lone one in r²SCAN+rVV10. Any one molecule's loss can relieve that, so a fast loss may only thin the layer. ", "r²SCAN+rVV10": -0.23, "rev-vdW-DF2": -0.1, "optB88-vdW": -0.14, "HSE06-D3(BJ)": -0.08, "ωB97M-V": -0.08}, {"member": "amorphous WO₃ with 4.1 OH per nm² (a model of tungsten's native oxide)", "note": "C₄H₉S* + H₂O → BuSH + OH*. Its top is the highest structure on the lowest way through all that DFT's search calculated, and may be no true saddle. An estimate of a top's vibrations is raised by 0.18 eV at 500 K, which is the median excess of the calculated ones in like losses. D3's coefficients for W switch near these structures, by a step of about 0.14 eV for each such atom, so HSE06-D3(BJ)'s values are less sure. The layer is crowded, in that its weakest molecule gains 0.5 eV less than a lone one in r²SCAN+rVV10. Any one molecule's loss can relieve that, so a fast loss may only thin the layer.", "r²SCAN+rVV10": 0.94, "rev-vdW-DF2": 0.96, "optB88-vdW": 0.91, "HSE06-D3(BJ)": 0.98}, {"member": "bare C54-TiSi₂(001)", "note": "C₄H₉S* + H₂O → BuSH + OH*. A stretch of its way has no located saddle, and a higher one may lie there. One of its bonds parts where no saddle was located, so its saddle is that of another stage. In r²SCAN+rVV10 its products lie 0.57 eV above that top, which can matter more to its rate. The layer is crowded, in that its weakest molecule gains 0.7 eV less than a lone one in r²SCAN+rVV10. Any one molecule's loss can relieve that, so a fast loss may only thin the layer.", "r²SCAN+rVV10": 0.23, "rev-vdW-DF2": 0.23, "optB88-vdW": 0.22}, {"member": "bare Mo(110)", "note": "C₄H₉S* + H₂O → BuSH + OH*. A stretch of its way has no located saddle, and a higher one may lie there. In r²SCAN+rVV10 its products lie 1.15 eV above that top, which can matter more to its rate. Its cell is the wider one. The layer is crowded, in that its weakest molecule gains 0.7 eV less than a lone one in r²SCAN+rVV10. Any one molecule's loss can relieve that, so a fast loss may only thin the layer. ", "r²SCAN+rVV10": 0.5, "rev-vdW-DF2": 0.53, "optB88-vdW": 0.49}, {"member": "bare Pt(111)", "note": "C₄H₉S* + H₂O → BuSH + OH*. In r²SCAN+rVV10 its products lie 0.39 eV above that top, which can matter more to its rate. Its cell is the wider one. The layer is crowded, in that its weakest molecule gains 1.0 eV less than a lone one in r²SCAN+rVV10. Any one molecule's loss can relieve that, so a fast loss may only thin the layer.", "r²SCAN+rVV10": 1.63, "rev-vdW-DF2": 1.68, "optB88-vdW": 1.59}, {"member": "bare TiN(100)", "note": "C₄H₉S* + H₂O → BuSH + OH*. In r²SCAN+rVV10 its products lie 0.83 eV above that top, which can matter more to its rate. Its cell is the wider one. The face has rearranged under the bound molecule, in that 1 of its Ti–S bonds parted. The binding includes that, and no barrier to it was searched for. The layer is crowded, in that its weakest molecule gains up to 0.6 eV less than a lone one in r²SCAN+rVV10. Any one molecule's loss can relieve that, so a fast loss may only thin the layer. ", "r²SCAN+rVV10": -0.46, "rev-vdW-DF2": -0.28, "optB88-vdW": -0.36}, {"member": "hydroxylated monoclinic ZrO₂(-111), with 4.5 bridging OH per nm²", "note": "C₄H₉S* + H₂O → BuSH + OH*. In r²SCAN+rVV10 its products lie 0.86 eV above that top, which can matter more to its rate. The layer is crowded, in that its weakest molecule gains 0.4 eV less than a lone one in r²SCAN+rVV10. Any one molecule's loss can relieve that, so a fast loss may only thin the layer. ", "r²SCAN+rVV10": -0.34, "rev-vdW-DF2": -0.22, "optB88-vdW": -0.27, "HSE06-D3(BJ)": -0.08, "ωB97M-V": -0.19}]}, {"quantity": "the fastest reaction's barrier from the bound molecule, in eV"}, {"quantity": "the fastest reaction's effective free-energy barrier G at 250 °C and 10 Pa, in eV, such that its rate for a site is (kT/h) exp(−G/kT)"}]}